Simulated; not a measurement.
{"formula": "Y2IrAu3Ga4", "space_group": "P-4m2", "property": "Mössbauer parameters", "of": {"nucleus": "197Au"}, "method": {"name": "r²SCAN", "program": "dft", "known_error": "Those of linear gold(I) were 11 to 38% too small, and those of square-planar gold(III) up to 1.9 mm/s off, most of all where the measured one is near zero."}, "notes": ["Spin–orbit coupling is left out, which can move the gradients at and beside Ir and Au. In our tests it moved some heavy elements' by next to nothing, and Bi's in Bi₂Se₃ by over half.", "The line was fitted to shifts from −1.47 to +2.45 mm/s, so one outside that range may be further off."], "caution": "Some of these results are doubtful; see the notes after them.", "values": {"sites": {"Au1": {"isomer_shift_mm_per_s": null, "quadrupole_splitting_mm_per_s": 0.71, "Vzz_1e21_V_per_m2": 6.73, "asymmetry": 0, "Vzz_axis": "along c"}, "Au2": {"isomer_shift_mm_per_s": null, "quadrupole_splitting_mm_per_s": -0.59, "Vzz_1e21_V_per_m2": -5.39, "asymmetry": 0.45, "Vzz_axis": "along c (towards a neighbouring Ga)"}}}, "structure": {"cell": {"a": 4.13, "c": 11.083}, "sites": [["Y", "2g", 0, 0.5, 0.2408], ["Ir", "1a", 0, 0, 0], ["Au", "1b", 0.5, 0.5, 0], ["Au", "2g", 0, 0.5, 0.6437], ["Ga", "1c", 0.5, 0.5, 0.5], ["Ga", "1d", 0, 0, 0.5], ["Ga", "2g", 0, 0.5, 0.8676]], "relaxed_in": "r²SCAN", "starting_structure": "a calculated one from the Alexandria database"}, "ground_state": {"method": "r²SCAN", "program": "dft", "energy_above_hull_meV_per_atom": 67, "magnetic_order": "none"}, "notes_on_the_results": {"notes": ["The parameters are for atoms at rest. Velocities are for the γ ray of 77.3 keV. The splitting has the sign of eQVzz, for the ground level's tabulated quadrupole moment Q of +547 mb (Stone, IAEA, INDC(NDS)-0833, 2021). A site's number counts its element's sites in the structure's order.", "At Au1 the isomer shift comes out as +2.46 mm/s.", "At Au2 the isomer shift comes out as +4.60 mm/s.", "At Au2, a coarser mesh of k-points changes the quadrupole splitting by 0.03 mm/s.", "By Löwdin's projections in the DFT code, Au1's d orbitals hold 9.51 electrons, and dxy + dx²−y² − (dxz + dyz)/2 − dz² is −0.03, with z along the axis of Vzz; Au2's d orbitals hold 9.53 electrons, and dxy + dx²−y² − (dxz + dyz)/2 − dz² is +0.02, with z along the axis of Vzz. These counts move charge from anions to cations, so they compare only between sites with like neighbours, and to about 0.03 electron. A positive imbalance makes Vzz more positive, but uneven p orbitals, which aren't counted, often outweigh it.", "The isomer shift is against a source in Pt, from the density at the nucleus by a straight line that is fitted to the measured shifts of 12 sites. It misses those by nearly a fifth of their range, so the shift isn't given as a value."]}, "run_times": {"this_property": ["r²SCAN single point with electric field gradients (10 atoms, 1,960 k-points): 3.5 min on 4 vCPUs (Intel Xeon).", "r²SCAN single point with electric field gradients on a coarser k-mesh as a check (10 atoms, 968 k-points): 43 s on 4 vCPUs (Intel Xeon).", "r²SCAN single point (10 atoms, 432 k-points): 54 s on 4 vCPUs (Intel Xeon).", "Together these used 21 vCPU-minutes."]}}